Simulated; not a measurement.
{"formula": "YbMnIrGe2", "space_group": "I-4m2", "property": "magnetic ground state among collinear orders", "method": {"name": "r²SCAN", "program": "dft", "known_error": "On metals of V to Ni other than oxides and halides in our tests, it told rightly whether a magnet has a net moment or is an antiferromagnet in 82 of 96, made strong magnets' net moments 14% too large on average, and gave moments to 13 of 22 that have no magnetic order. Its competing phases and elements may have used any of our builds. Put on one zero, their energies agreed within 0.13 meV per atom in nine of ten, but about one magnetic run in fifty ended in another state."}, "notes": ["The moments are spins alone, and a site's is that within a sphere whose radius is about 0.4 of its atom's shortest bond.", "The values with spin–orbit coupling rest on a further run, with no atom moved and the spins started along c. All the others leave it out.", "Moments that are too large can reverse the polarisation's sign, as they do in iron.", "r²SCAN binds trivalent Yb too weakly, by about 0.6 eV for each Yb atom beyond its usual error, and divalent YbCl₂ by 0.4, in our tests against measurement. It also puts Yb's filled 4f levels too high, which narrows the gap of a compound of divalent Yb or closes it.", "In our tests r²SCAN made most magnetic metals' net moments too large, a few by over half. A weak moment can be several times too large, and even a large one may not be real."], "caution": "Some of these results are doubtful; see the notes after them.", "values": {"magnetic_order": "ferrimagnetic", "kind_of_order_is_decided_in_this_method": true, "net_moment_μB_per_formula_unit": 0.15, "magnetisation_T": 0.02, "site_moments_μB": {"Yb": [0.19, 0.08], "Mn": [3.44, -3.44], "Ge": [0.06, -0.06, 0.0]}, "spin_polarisation_at_fermi_level_percent": -39, "with_spin_orbit": {"sizes_of_spin_moments_μB": {"Mn": 3.43}, "net_spin_moment_μB_per_formula_unit": 0.07}, "without_it_on_the_same_k_points": {"sizes_of_spin_moments_μB": {"Mn": 3.43}, "net_spin_moment_μB_per_formula_unit": 0.01}, "list_of_orders": [{"order": "the ground state's order (spins opposed in half of the Mn–Mn pairs at 4.01 Å and half at 6.10 Å)", "energy_meV_per_magnetic_atom": -27}, {"order": "parallel spins", "energy_meV_per_magnetic_atom": 0}, {"order": "spins opposed in none of the Mn–Mn pairs at 4.01 Å and all at 6.10 Å", "energy_meV_per_magnetic_atom": 22}, {"order": "spins opposed in all of the Mn–Mn pairs at 4.01 Å and half at 6.10 Å", "energy_meV_per_magnetic_atom": 144}]}, "structure": {"cell": {"a": 4.019, "c": 10.83}, "sites": [["Yb", "2a", 0, 0, 0], ["Mn", "2c", 0, 0.5, 0.25], ["Ir", "2d", 0, 0.5, 0.75], ["Ge", "4e", 0, 0, 0.3844]], "relaxed_in": "r²SCAN", "starting_structure": "a calculated one from the Open Quantum Materials Database"}, "ground_state": {"method": "r²SCAN", "program": "dft", "energy_above_hull_meV_per_atom": 0}, "notes_on_the_results": {"notes": ["By their coarse meshes of k-points, the list's energies can be several meV off.", "The polarisation is averaged over about 0.1 eV, and is negative since it favours the minority spin.", "Spins are opposed in half of the Mn–Mn pairs at 4.02 Å and in all at 5.68 Å.", "This is the lowest state found from four collinear starts. The list's distances and energies, per Mn, are from rougher runs with fewer k-points, on the structure relaxed from parallel spins. With the two compared states relaxed and with the full k-points, this state lies 32 meV per Mn below parallel spins.", "In its magnetic order, a distortion shifts atoms by up to 0.01 Å, which is averaged out in the structure that is given.", "Spin–orbit coupling takes the ground state's density of states at the Fermi level from 0.86 to 1.87 per eV per atom. So large a change may come from a sharp peak, and is then unreliable."]}}